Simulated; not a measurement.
{"formula": "Rb2Mn2US6", "space_group": "C2/m", "property": "electric field gradients and quadrupole couplings", "method": {"name": "r²SCAN+rVV10", "program": "dft", "known_error": "In our tests on 74 crystals, none a known magnet or with a U, 83 quadrupole couplings lay typically 10% from the measured ones, but small ones can be far off, and in four salts with nearly degenerate d orbitals Fe's Mössbauer splittings were mostly 1.6 to 3 times too large."}, "notes": ["The gradients are for atoms at rest. Vzz is the tensor's principal value of largest size. A coupling is the size of eQVzz/h, for the isotope's tabulated quadrupole moment Q (Stone, IAEA, INDC(NDS)-0833, 2021). A site's number counts its element's sites in the structure's order.", "Spin–orbit coupling is left out, which can move the gradients at and beside U. In our tests it moved some heavy elements' by next to nothing, and Bi's in Bi₂Se₃ by over half.", "The gradients are those of the magnetic state, whose order, uneven filling of the orbitals or slight distortion can give a site a gradient or an asymmetry that the structure's symmetry forbids. Where it makes a site's atoms differ, the largest is given. An NQR line leaves out the hyperfine field of that order, which would split it.", "The remaining notes are on the crystal's structure and ground state.", "A partly filled 5f shell has several states in r²SCAN, and a calculation can end in one that is up to 0.1 eV per atom above the lowest, with another gap and another ranking of the magnetic orders.", "The ground state's moments on uranium are the spins alone, without the orbital moments that spin–orbit coupling brings. The real moments on uranium, and their order, may be quite different, or they may vanish.", "r²SCAN puts the filled 5f levels of uranium too high and the empty ones too low, which can close a gap, and then makes its magnetic order unreliable.", "r²SCAN+rVV10 can give a metal moments that are too large, or that the real one lacks, and can choose the wrong order."], "caution": "Some of these results are doubtful; see the notes after them.", "structure": {"cell": {"a": 6.55, "b": 10.959, "c": 8.169, "beta": 106.47}, "sites": [["Rb", "4g", 0, 0.1654, 0], ["Mn", "4h", 0, 0.3316, 0.5], ["U", "2c", 0, 0, 0.5], ["S", "4i", 0.2904, 0, 0.3256], ["S", "8j", 0.2216, 0.1741, 0.6838]], "relaxed_in": "r²SCAN+rVV10", "starting_structure": "a calculated one from the Alexandria database"}, "values": {"sites": {"Rb": {"Vzz_1e21_V_per_m2": -8.36, "asymmetry": 0.14, "isotope": "87Rb", "quadrupole_coupling_size_MHz": 27.0, "highest_NQR_line_MHz": 13.5}, "Mn": {"Vzz_1e21_V_per_m2": 0.83, "asymmetry": 0.79, "Vzz_axis": "at 83° to its shortest bond (to S)", "isotope": "55Mn", "quadrupole_coupling_size_MHz": 6.61, "highest_NQR_line_MHz": 1.81}, "U": {"Vzz_1e21_V_per_m2": null}, "S1": {"Vzz_1e21_V_per_m2": 4.58, "asymmetry": 0.58, "isotope": "33S", "quadrupole_coupling_size_MHz": 7.69, "highest_NQR_line_MHz": 4.06}, "S2": {"Vzz_1e21_V_per_m2": 4.89, "asymmetry": 0.8, "isotope": "33S", "quadrupole_coupling_size_MHz": 8.21, "highest_NQR_line_MHz": 4.52}}}, "ground_state": {"method": "r²SCAN+rVV10", "program": "dft", "energy_above_hull_meV_per_atom": 30, "magnetic_order": "ferromagnetic", "kind_of_order_is_decided_in_this_method": false}, "notes_on_the_results": {"notes": ["In 10²¹ V/m², Vzz comes out as +10.7 (asymmetry 0.83) at U. That isn't given as a value, since the f shell may be partly filled, and this calculation can't be relied on for which of its orbitals are filled.", "By Löwdin's projections, Mn's d orbitals hold 5.31 electrons, and dxy + dx²−y² − (dxz + dyz)/2 − dz² is −0.06, with z along the axis of Vzz. These counts move charge from anions to cations, so they compare only between sites with like neighbours, and to about 0.03 electron. A positive imbalance makes Vzz more positive, but uneven p orbitals, which aren't counted, often outweigh it.", "At Rb, S1 and S2, a coarser mesh of k-points may change the gradient by up to a quarter, or by 0.04 × 10²¹ V/m² where it is small.", "Where the asymmetry is near 1, Vzz's sign and axis say little.", "The remaining notes are on the crystal's structure and ground state.", "The magnetic order is undecided, since the lowest states are too close to rank with confidence.", "The ground state's bands, in r²SCAN+rVV10, touch or overlap only slightly, and that functional can close a real gap."]}, "run_times": {"this_property": ["r²SCAN+rVV10 single point with electric field gradients, 2 runs (11 atoms, spin-polarised): 76 s (360 k-points) and 5.0 min (700 k-points) on 16 vCPUs (Intel Xeon).", "r²SCAN+rVV10 single point (11 atoms, 384 k-points, spin-polarised): 1.8 min on 16 vCPUs (Intel Xeon).", "Together these used 2.2 vCPU-hours."]}}